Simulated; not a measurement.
{"formula": "LiCdF3", "space_group": "P6_322", "property": "band gap", "method": {"name": "HSE06, without phonons or spin–orbit coupling, but for the values that name the coupling", "program": "dft"}, "values": {"band_gap_eV": 5.98, "gap_type": "indirect", "valence_top_at": "K", "conduction_bottom_at": "Γ", "least_direct_gap_eV": 6.27, "least_direct_gap_at": "Γ", "band_gap_with_spin_orbit_eV": 5.97}, "structure": {"cell": {"a": 5.318, "c": 4.885}, "sites": [["Li", "2b", 0, 0, 0.25], ["Cd", "2c", "1/3", "2/3", 0.25], ["F", "6g", 0.2963, 0, 0]], "relaxed_in": "r²SCAN", "starting_structure": "a calculated one, made by putting other elements into a structure from the Materials Project or the Crystallography Open Database and relaxing it with the learned potential PET-OMat"}, "ground_state": {"method": "r²SCAN", "program": "dft", "energy_above_hull_meV_per_atom": 42, "band_gap_eV": 4.58, "magnetic_order": "none"}, "notes_on_the_results": {"notes": ["The gap with spin–orbit coupling is HSE06's, less the 0.01 eV that the coupling takes from the gap in r²SCAN on this structure."], "on_the_method": {"known_error": "In our tests on ten ionic halides to which it gave 4 to 6 eV, HSE06 was 1.1 to 2.6 eV narrower than the measured band gap."}}, "run_times": {"this_property": ["HSE06 single point with band energies (10 atoms, 4×4×4 k-mesh, bands at 1 k-point): 18 s on 16 vCPUs (Intel Xeon).", "r²SCAN+SOC single point with band energies (10 atoms, 5×5×5 k-mesh, with a search for the band edges over many further k-points): 12 s on 16 vCPUs (Intel Xeon).", "Together these used 8.0 vCPU-minutes.", "Of these, the runs added for a study of the band edges with spin–orbit coupling (methods run: r²SCAN+SOC) used 3.2 vCPU-minutes.", "A calculation may also rest on runs that weren't added for it."]}}